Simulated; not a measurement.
{"formula": "Tl2CuCo3F12", "space_group": "P1", "property": "refractive index and optical absorption", "method": {"name": "r²SCAN+U by independent particles, moved to HSE06's gap, without excitons, local fields, phonons or spin–orbit coupling", "program": "dft", "known_error": "We have no test on magnets, and in our tests on 54 other crystals with direct gaps over 1.2 eV, it missed the refractive index measured below the gap by 3% on average."}, "notes": ["The onsets share the error of HSE06's gap. In our tests on 44 magnetic insulators of 3d metals, HSE06 missed the measured gap, mostly an edge of absorption, by 0.7 eV on average, and was usually too wide.", "The remaining notes are on the crystal's structure and ground state.", "r²SCAN+U can choose the wrong magnetic order, or give one to a crystal that really has none.", "With a U, an order of the d orbitals can distort a crystal far more than it really does."], "caution": "Some of these results are doubtful; see the notes after them.", "values": {"refractive_index_at_long_wavelengths": 1.78, "electronic_permittivity": 3.17, "refractive_index_at_589_nm": 1.4, "refractive_index_at_589_nm_by_polarisation": {"at 58° from c": 0.95, "at 55° from b": 1.48, "at 41° from a": 1.78}, "birefringence_at_long_wavelengths": 0.223, "birefringence_at_589_nm": 0.832, "abbe_number": null, "onset_of_direct_absorption_at_1_per_μm_eV": 1.86, "onset_above_band_gap_eV": 0.01, "onset_of_direct_absorption_at_10_per_μm_eV": 1.91, "direct_absorption_at_589_nm_per_μm": 14, "efficiency_of_an_ideal_solar_cell_0.5_μm_thick_by_direct_absorption_percent": 22.2}, "structure": {"cell": {"a": 7.175, "b": 7.193, "c": 7.346, "alpha": 91.12, "beta": 118.41, "gamma": 119.23}, "sites": [["Tl", "1a", 0, 0, 0], ["Tl", "1a", 0.4967, 0.7329, 0.2544], ["Cu", "1a", 0.341, 0.487, 0.6644], ["Co", "1a", 0.3446, 0.9933, 0.6651], ["Co", "1a", 0.843, 0.4829, 0.6604], ["Co", "1a", 0.846, 0.4887, 0.1664], ["F", "1a", 0.0808, 0.4175, 0.3095], ["F", "1a", 0.0943, 0.824, 0.7221], ["F", "1a", 0.114, 0.4264, 0.7498], ["F", "1a", 0.1145, 0.8078, 0.3582], ["F", "1a", 0.2132, 0.1764, 0.5849], ["F", "1a", 0.4737, 0.8039, 0.742], ["F", "1a", 0.5815, 0.1791, 0.9715], ["F", "1a", 0.5941, 0.57, 0.6008], ["F", "1a", 0.5966, 0.1564, 0.6103], ["F", "1a", 0.6399, 0.5921, 0.0176], ["F", "1a", 0.7062, 0.4248, 0.3427], ["F", "1a", 0.9851, 0.5815, 0.9834]], "relaxed_in": "r²SCAN+U (U = 2.3 eV on Co)", "starting_structure": "a calculated one from the Alexandria database"}, "ground_state": {"method": "r²SCAN+U", "program": "dft", "energy_above_hull_meV_per_atom": 51, "magnetic_order": "antiferromagnetic", "kind_of_order_is_decided_in_this_method": false}, "notes_on_the_results": {"notes": ["Every transition is moved up by 1.08 eV, which makes the least direct gap 1.85 eV, as in HSE06. That is also its band gap.", "The transition across r²SCAN+U's least direct gap is forbidden or nearly so: its Kane energy 2|p|²/m is under 0.01 eV. No transition at that point up to 3.0 eV higher has a mean Kane energy of 1 eV. But absorption is strong just above that gap, so the transition across the least direct gap doesn't describe the edge.", "Some polarisation reaches 1 per μm at 1.85 eV, and at 2.79 eV all of them do, a spread of 0.93 eV. The first polarisation lies at 58° from a and the last at 33° from c, 29° apart. In between, the strongest absorption falls back to 0.12 per μm, at 2.58 eV.", "Up to 9 eV, the mean ε₂, smoothed by 0.1 eV, has 5 peaks, of which the lowest in energy and the most prominent are 2.8 at 2.0 eV, 0.90 at 3.1 eV, 1.1 at 6.5 eV and 3.2 at 7.9 eV.", "Light of 589 nm lies above the direct gap, so the index there is the real part of a complex one, which we haven't tested and which can change fast with the wavelength. The mean index doesn't rise from 656 nm to 486, where it is 2.64 and 1.64, so it has no Abbe number.", "The mean indices, the absorption, its onsets and the efficiency are from n and k averaged over the three principal polarisations, whose permittivities are the eigenvalues of the complex tensor. The electronic permittivity is the mean of those eigenvalues in the static limit, and so needn't be the mean index squared. At 589 nm the three polarisations have indices of 0.95, 1.48 and 1.78, and coefficients 4πk/λ of 33, 7.4 and 0.73 per μm. The onsets that are given for single polarisations are for linear ones, which needn't be these. Where the polarisations differ much, a real film or powder can be far from their mean, depending on its grains' size and orientation. Strong transitions at lower photon energies push at least one polarisation's ε₁ near or below zero there. Local fields and those transitions' lifetimes would move and weaken that resonance, so the values at this wavelength are only rough.", "Sunlight (AM1.5G) offers 18.2 mA/cm² above the band gap of 1.85 eV, of which a film 500 nm thick on a mirror, with no reflection at its front, absorbs 15.5. With only the radiative loss of a perfect absorber with that gap, a film's efficiency would be 22.2%. That is as uncertain as the absorption near the edge.", "The shift exceeds the gap that it corrects, so the strength of the absorption near the edge is uncertain. Where that absorption is strong, the index is uncertain too, even at long wavelengths. In a magnet one shift for all transitions is crude, and those within an ion's own shell, which colour many such crystals, are missing. If p, d or f levels of Tl form a band edge, spin–orbit coupling mixes them, which can brighten a weak or forbidden transition, though not one that parity forbids, and can shrink the spread between polarisations.", "The remaining notes are on the crystal's structure and ground state.", "The crystal's relaxation began in space group R-3m with 18 atoms in the primitive cell, and didn't keep that symmetry.", "The magnetic order is undecided, since the order that was lowest in rougher runs has no final run on this structure.", "The pattern of the opposed spins is in doubt, since the order that was lowest in rougher runs seems to lack a change of structure by which the ground state gained.", "The crystal has moments on Cu, which has no U, and in our tests on such compounds the gap in r²SCAN+U was typically a third of HSE06's."]}, "run_times": {"this_property": ["HSE06 single point with band energies (36 atoms, 18 k-points, bands at 6 k-points, spin-polarised): 3.8 min on 32 vCPUs (Intel Xeon).", "r²SCAN+U single point with independent-particle optics (36 atoms, 90 k-points, 324 bands, k·p interpolation between the k-points, spin-polarised): 12 min on 16 vCPUs (Intel Xeon).", "r²SCAN+U single point with independent-particle optics (36 atoms, 90 k-points, 1 k-point for the optics, 77 empty bands, spin-polarised): 12 min on 16 vCPUs (AMD EPYC).", "Together these used 8.4 vCPU-hours."]}}